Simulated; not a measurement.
{"material": "amorphous Fe₅₂Cr₂₅B₂₃", "nominal_atomic_percent": {"B": 23.0, "Cr": 25.0, "Fe": 52.0}, "how_its_cells_were_made": "The learned potential PET-OMat-S 1.0 cooled 4 melts of about 100 atoms (starting temperature 2400 to 2600 K) at 65 to 72 K/ps, with its pressure corrected to DFT's, to 45% of their starting temperature, and then to 300 K in a few ps. VASP, in r²SCAN at one k-point, with collinear spin from a ferromagnetic start, then relaxed each glass's atoms and volume at 0 K. So fast a quench leaves more disorder than a real glass has, and the composition may really crystallise or unmix.", "cell": "Number 1 of 4. One cell's values scatter about the glass's.", "atoms_in_the_cell": {"B": 22, "Cr": 24, "Fe": 50}, "structure": {"method": "A learned potential's quench, relaxed in r²SCAN by VASP.", "cubic_cell_side_angstrom": 10.071, "positions_angstrom": {"B": [[5.29, 3.66, 1.57], [7.34, 7.4, 7.47], [9.21, 4.56, 9.28], [0.48, 4.98, 3.94], [6.39, 6.6, 1.13], [3.62, 9.37, 7.3], [8.55, 1.58, 6.02], [1.13, 8.34, 8.77], [5.51, 9.83, 2.03], [4.64, 6.28, 8.46], [5.3, 9.33, 5.35], [7.95, 4.47, 6.43], [1.06, 1.63, 7.72], [8.37, 8.7, 7.01], [0.39, 0.73, 3.59], [4.79, 9.49, 8.49], [2.32, 4.64, 0.51], [8.58, 2.93, 2.19], [5.23, 5.28, 4.77], [0.62, 3.73, 5.44], [1.41, 0.09, 2.33], [5.44, 4.7, 8.82]], "Cr": [[3.72, 5.57, 6.3], [5.69, 1.21, 4.25], [6.94, 9.26, 8.48], [6.06, 5.53, 6.77], [9.52, 3.2, 7.26], [0.87, 5.98, 9.27], [5.26, 0.72, 7.02], [3.28, 9.78, 1.32], [7.35, 4.54, 0.89], [0.64, 8.51, 0.87], [0.83, 0.53, 9.54], [2.66, 1.72, 3.74], [8.85, 6.4, 0.89], [4.64, 5.47, 0.56], [3.34, 8.18, 5.5], [0.63, 1.56, 5.55], [8.83, 2.52, 9.8], [2.45, 3.01, 6.62], [1.99, 2.08, 1.12], [0.12, 4.0, 1.03], [0.27, 7.67, 6.82], [9.06, 8.05, 9.07], [9.36, 0.35, 7.58], [2.74, 7.31, 7.69]], "Fe": [[6.79, 2.8, 5.96], [2.91, 9.13, 9.32], [1.25, 5.15, 7.05], [0.56, 2.96, 3.25], [7.19, 0.01, 5.97], [5.56, 7.29, 4.66], [9.76, 1.3, 1.7], [4.61, 1.78, 2.07], [4.88, 3.03, 7.63], [3.16, 1.3, 8.45], [7.24, 5.22, 4.61], [6.68, 6.5, 9.16], [8.73, 5.86, 7.8], [1.36, 3.25, 9.03], [1.52, 9.32, 4.5], [7.91, 7.39, 5.47], [9.52, 5.51, 5.61], [4.97, 7.98, 9.9], [6.81, 9.22, 3.65], [1.42, 5.78, 2.24], [7.32, 4.02, 8.36], [8.8, 4.89, 2.92], [5.71, 5.33, 2.75], [4.96, 7.74, 2.23], [7.33, 1.59, 7.98], [1.67, 6.66, 4.93], [7.48, 7.03, 2.91], [3.27, 3.95, 2.32], [3.9, 3.1, 10.03], [8.36, 0.23, 0.01], [4.54, 3.37, 4.91], [3.16, 4.85, 8.63], [2.32, 4.34, 4.51], [1.64, 9.75, 7.07], [2.33, 8.0, 2.74], [2.69, 7.0, 0.41], [5.48, 0.46, 10.07], [8.39, 1.26, 3.89], [6.67, 3.16, 3.18], [9.34, 9.46, 5.16], [7.13, 1.17, 1.81], [7.08, 8.63, 1.05], [4.1, 9.51, 3.63], [9.1, 9.24, 2.51], [3.42, 0.71, 5.68], [6.2, 2.61, 9.97], [3.65, 6.14, 3.6], [9.74, 7.14, 3.74], [5.27, 7.9, 7.2], [8.8, 3.33, 4.78]]}}, "density": {"method": "The volume that VASP's r²SCAN gave after the learned potential's quench.", "known_error": "Against 31 measured amorphous metals it was 3% high on average, and its root-mean-square error in a change was 9%.", "g_per_cm3": 6.95}}